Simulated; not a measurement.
{"formula": "BiCuW2O8", "space_group": "P-1", "property": "surface energy and band edges", "of": {"face": "(0 0 1)", "termination": "half a plane of Bi, with O at 0.43 Å beneath it as cut"}, "method": {"name": "r²SCAN on a slab, with HSE06 for the band edges that are marked so", "program": "dft", "known_error": "In our tests on ten faces, ionisation energies were on average 0.4 eV off in HSE06 and 0.8 in r²SCAN, and up to 1.1 and 1.7 too low (MgO), and seven faces' affinities 0.3 and 0.4 eV off on average, and up to 0.9 and 1.2; the surface energy is untested."}, "notes": ["The band edges are the crystal's own, and leave out the face's states in the gap.", "The cut leaves half of one plane on each side, and a face that ends in a whole plane can have very different values.", "The cut breaks 10.7 Bi–O (2.35 to 2.38 Å) bonds per nm², for the two new faces together.", "The slab is bare and stoichiometric. A learned potential (PET-OMat) chose its cut and starting positions, from which r²SCAN relaxed it, with its middle held. A reconstruction may have been missed.", "The remaining notes are on the crystal's structure and ground state.", "A measured crystal that otherwise matches it is reported with a distortion to a lower symmetry, which the calculated one lacks.", "r²SCAN binds monovalent Cu in oxides too weakly against divalent Cu and the metal, by about 0.1 eV for each Cu atom in our test against measurement. So it makes Cu₂O unstable against CuO and Cu, though the real one is stable.", "r²SCAN puts Cu's and Ag's filled d levels too high, so such a compound's gap is typically 0.8 to 1.5 eV too narrow, and can close.", "With spin–orbit coupling a gap in r²SCAN is usually too narrow, so it needn't be nearer the real one than the gap without."], "caution": "Some of these results are doubtful; see the notes after them.", "structure": {"cell": {"a": 5.01, "b": 6.052, "c": 6.161, "alpha": 109.45, "beta": 92.08, "gamma": 112.49}, "sites": [["Bi", "1a", 0, 0, 0], ["Cu", "1f", 0.5, 0, 0.5], ["W", "2i", 0.2443, 0.4767, 0.6667], ["O", "2i", 0.003, 0.254, 0.7759], ["O", "2i", 0.032, 0.6899, 0.6623], ["O", "2i", 0.4608, 0.2968, 0.5227], ["O", "2i", 0.4965, 0.7255, 0.9244]], "relaxed_in": "r²SCAN", "starting_structure": "a measured one from the Crystallography Open Database", "slab": {"atoms": 72, "thickness_A": 17.1, "surface_cell": {"a": 5.01, "b": 11.19, "gamma": 91.9}}}, "values": {"surface_energy_J_per_m2": 0.53, "ionisation_energy_eV": 4.57, "electron_affinity_eV": 3.22, "ionisation_energy_hse06_eV": 5.26, "electron_affinity_hse06_eV": 2.89, "gap_at_face_eV": 1.14, "empty_surface_states_below_conduction_bottom_eV": 0.21, "tensile_surface_stress_averaged_over_directions_N_per_m": 0.3, "outer_atoms_move_out_from_slab_middle_A": {"Bi": -0.34}}, "ground_state": {"method": "r²SCAN", "program": "dft", "energy_above_hull_meV_per_atom": 28, "magnetic_order": "none"}, "notes_on_the_results": {"notes": ["The surface energy isn't converged with thickness: a thinner slab gives 0.45 J/m².", "The values leave out spin–orbit coupling, which takes the crystal's gap from 1.35 to 0.94 eV, and can move both band edges.", "The remaining notes are on the crystal's structure and ground state.", "The crystal's relaxation began in space group P1 with 12 atoms in the primitive cell, and ended within 0.03 Å of the higher symmetry of space group P-1."]}, "run_times": {"this_property": ["The learned potential PET-OMat, first guess at the structure, which DFT may not use (12 atoms): 11 s on 4 vCPUs (AMD EPYC).", "The learned potential PET-OMat, screening and relaxations of candidate slabs, 3 runs (at most 128 atoms): from 2.8 min (1 face) to 11 min (13 faces) on 16 vCPUs (AMD EPYC), summing to 17 min.", "r²SCAN relaxation in a fixed cell, 6 runs (cell with vacuum): from 42 s (48 atoms, 6 k-points, 10 steps) to 1.7 min (96 atoms, 6 k-points, 9 steps) on 16 vCPUs (AMD EPYC), summing to 6.5 min.", "r²SCAN single point, 11 runs: from 9 s (24 atoms, 45 k-points) to 66 s (96 atoms, 9 k-points, cell with vacuum) on 16 vCPUs (AMD EPYC), summing to 5.2 min.", "r²SCAN single point (12 atoms, 96 k-points): 14 s on 4 vCPUs (AMD EPYC).", "r²SCAN single point with band energies, 3 runs (cell with vacuum): from 70 s (72 atoms, 12 k-points, bands at 20 k-points) to 2.2 min (96 atoms, 9 k-points, bands at 20 k-points) on 16 vCPUs (AMD EPYC), summing to 4.7 min.", "r²SCAN single point with band energies, 2 runs (12 atoms, bands at 1 k-point): 10 s (48 k-points) and 18 s (120 k-points) on 4 vCPUs (AMD EPYC).", "HSE06 single point with band energies (12 atoms, 120 k-points, bands at 5 k-points): 48 s on 16 vCPUs (AMD EPYC).", "HSE06 single point, 3 runs (cell with vacuum): from 51 s (48 atoms, 4 k-points) to 1.8 min (48 atoms, 6 k-points) on 16 vCPUs (AMD EPYC), summing to 4.3 min.", "Together these used 10 vCPU-hours.", "These runs were for 3 cuts of its faces together."]}}